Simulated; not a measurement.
{"series": "Ions by the loss of H from SnHₙ(SiH3), in the gas", "what_changes": "the number of H ligands, n", "about": "These values are gathered from the members' own records, and the series may have further members that aren't given here. A pair of members is compared in the methods that have both. The methods disagree on it if two put it in opposite orders, each by more than any stated margin, and it's otherwise too close to tell if one is within that margin. Signs are counted likewise. A percentage is null where the mean size is within the margin. Agreement between methods doesn't show that they're right.", "quantities": [{"quantity": "the threshold at 0 K of dissociative attachment, with the electron on what is lost, in eV", "methods_and_checks": ["A threshold is the least energy that an electron has to bring for the parts at rest, with no barrier or resonance calculated, and a negative one means that the step gives out energy. Single points in PySCF, in a triple-zeta basis with diffuse functions (quadruple zeta for CCSD(T)), on ωB97X-D3(BJ) structures, with a shared spin–orbit shift and, unless the value is vertical, zero-point energy. A member may never have been made. Each ion has the lowest form that any start reached. Other isomers weren't searched for, and may lie lower. Thresholds of attachment aren't checked against measurements."], "members": [{"member": "e⁻ + SnH(SiH3) → Sn(SiH3) + H⁻", "ωB97M-V": 1.79, "PBE0-D3(BJ)": 1.88, "r²SCAN-D4": 1.81, "B2GP-PLYP-D3(BJ)": 1.96, "CCSD(T)": 1.84}, {"member": "e⁻ + SnH2(SiH3) → SnH(SiH3) + H⁻", "ωB97M-V": 1.38, "PBE0-D3(BJ)": 1.54, "r²SCAN-D4": 1.57, "B2GP-PLYP-D3(BJ)": 1.54, "CCSD(T)": 1.41}, {"member": "e⁻ + SnH3(SiH3) → SnH2(SiH3) + H⁻", "ωB97M-V": 2.37, "PBE0-D3(BJ)": 2.44, "r²SCAN-D4": 2.35, "B2GP-PLYP-D3(BJ)": 2.55, "CCSD(T)": 2.42}], "agreement": {"margin": 0.05, "all methods": {"on_each_member's_sign": {"agree": 3, "disagree": 0}, "on_each_pair's_order": {"agree": 3, "disagree": 0}}, "PBE0-D3(BJ) against ωB97M-V": {"on_each_member's_sign": {"agree": 3, "disagree": 0}, "on_each_pair's_order": {"agree": 3, "disagree": 0}, "mean_difference": 0.107, "mean_absolute_difference_as_percent_of_the_mean_size": 5.8, "mean_absolute_difference_in_changes_between_members_as_percent_of_their_mean_size": 9.1}, "r²SCAN-D4 against ωB97M-V": {"on_each_member's_sign": {"agree": 3, "disagree": 0}, "on_each_pair's_order": {"agree": 3, "disagree": 0}, "mean_difference": 0.0633, "mean_absolute_difference_as_percent_of_the_mean_size": 4.2, "mean_absolute_difference_in_changes_between_members_as_percent_of_their_mean_size": 21.2}, "B2GP-PLYP-D3(BJ) against ωB97M-V": {"on_each_member's_sign": {"agree": 3, "disagree": 0}, "on_each_pair's_order": {"agree": 3, "disagree": 0}, "mean_difference": 0.17, "mean_absolute_difference_as_percent_of_the_mean_size": 9.2, "mean_absolute_difference_in_changes_between_members_as_percent_of_their_mean_size": 2.0}, "CCSD(T) against ωB97M-V": {"on_each_member's_sign": {"agree": 3, "disagree": 0}, "on_each_pair's_order": {"agree": 3, "disagree": 0}, "mean_difference": 0.0433, "mean_absolute_difference_as_percent_of_the_mean_size": 2.3, "mean_absolute_difference_in_changes_between_members_as_percent_of_their_mean_size": 2.0}}}, {"quantity": "the threshold at 0 K of dissociative ionisation, in eV", "methods_and_checks": ["A threshold is the least energy that an electron has to bring for the parts at rest, with no barrier or resonance calculated, and a negative one means that the step gives out energy. Single points in PySCF, in a triple-zeta basis with diffuse functions (quadruple zeta for CCSD(T)), on ωB97X-D3(BJ) structures, with a shared spin–orbit shift and, unless the value is vertical, zero-point energy. A member may never have been made. Each ion has the lowest form that any start reached. Other isomers weren't searched for, and may lie lower. The check that follows covers only the members that are marked as within it. On 16 measured thresholds of dissociative ionisation (of halomethanes, three hydrides and three carbonyls), ωB97M-V is off by a mean of 0.25 eV (2.1%), which passes the limit of 3% that was set beforehand, as do its trends."], "members": [{"member": "e⁻ + SnH(SiH3) → Sn(SiH3)⁺ + H + 2 e⁻", "ωB97M-V": 9.66, "PBE0-D3(BJ)": 9.63, "r²SCAN-D4": 9.77, "B2GP-PLYP-D3(BJ)": 9.56, "CCSD(T)": 9.7}, {"member": "e⁻ + SnH2(SiH3) → SnH(SiH3)⁺ (rearranged) + H + 2 e⁻", "note": "SnH(SiH3)⁺ has 1 new Si–H contact at a bonding distance (1.52 Å). So this value isn't comparable with an intact ion's.", "ωB97M-V": 9.48, "PBE0-D3(BJ)": 9.5, "r²SCAN-D4": 9.64, "B2GP-PLYP-D3(BJ)": 9.35, "CCSD(T)": 9.53}, {"member": "e⁻ + SnH3(SiH3) → SnH2(SiH3)⁺ + H + 2 e⁻", "ωB97M-V": 10.27, "PBE0-D3(BJ)": 10.22, "r²SCAN-D4": 10.34, "B2GP-PLYP-D3(BJ)": 10.18, "CCSD(T)": 10.34}], "agreement": {"margin": 0.05, "all methods": {"on_each_member's_sign": {"agree": 3, "disagree": 0}, "on_each_pair's_order": {"agree": 3, "disagree": 0}}, "PBE0-D3(BJ) against ωB97M-V": {"on_each_member's_sign": {"agree": 3, "disagree": 0}, "on_each_pair's_order": {"agree": 3, "disagree": 0}, "mean_difference": -0.02, "mean_absolute_difference_as_percent_of_the_mean_size": 0.3, "mean_absolute_difference_in_changes_between_members_as_percent_of_their_mean_size": 8.9}, "r²SCAN-D4 against ωB97M-V": {"on_each_member's_sign": {"agree": 3, "disagree": 0}, "on_each_pair's_order": {"agree": 3, "disagree": 0}, "mean_difference": 0.113, "mean_absolute_difference_as_percent_of_the_mean_size": 1.2, "mean_absolute_difference_in_changes_between_members_as_percent_of_their_mean_size": 11.4}, "B2GP-PLYP-D3(BJ) against ωB97M-V": {"on_each_member's_sign": {"agree": 3, "disagree": 0}, "on_each_pair's_order": {"agree": 3, "disagree": 0}, "mean_difference": -0.107, "mean_absolute_difference_as_percent_of_the_mean_size": 1.1, "mean_absolute_difference_in_changes_between_members_as_percent_of_their_mean_size": 5.1}, "CCSD(T) against ωB97M-V": {"on_each_member's_sign": {"agree": 3, "disagree": 0}, "on_each_pair's_order": {"agree": 3, "disagree": 0}, "mean_difference": 0.0533, "mean_absolute_difference_as_percent_of_the_mean_size": 0.5, "mean_absolute_difference_in_changes_between_members_as_percent_of_their_mean_size": 3.8}}}, {"quantity": "the threshold at 0 K of dissociative attachment, with the electron on what remains, in eV", "methods_and_checks": ["A threshold is the least energy that an electron has to bring for the parts at rest, with no barrier or resonance calculated, and a negative one means that the step gives out energy. Single points in PySCF, in a triple-zeta basis with diffuse functions (quadruple zeta for CCSD(T)), on ωB97X-D3(BJ) structures, with a shared spin–orbit shift and, unless the value is vertical, zero-point energy. A member may never have been made. Each ion has the lowest form that any start reached. Other isomers weren't searched for, and may lie lower. Thresholds of attachment aren't checked against measurements."], "members": [{"member": "e⁻ + SnH(SiH3) → Sn(SiH3)⁻ + H", "ωB97M-V": 1.06, "PBE0-D3(BJ)": 0.87, "r²SCAN-D4": 0.79, "B2GP-PLYP-D3(BJ)": 0.99, "CCSD(T)": 0.98}, {"member": "e⁻ + SnH2(SiH3) → SnH(SiH3)⁻ + H", "ωB97M-V": 0.59, "PBE0-D3(BJ)": 0.5, "r²SCAN-D4": 0.5, "B2GP-PLYP-D3(BJ)": 0.53, "CCSD(T)": 0.54}, {"member": "e⁻ + SnH3(SiH3) → SnH2(SiH3)⁻ + H", "ωB97M-V": 0.99, "PBE0-D3(BJ)": 0.91, "r²SCAN-D4": 0.9, "B2GP-PLYP-D3(BJ)": 0.96, "CCSD(T)": 0.97}], "agreement": {"margin": 0.05, "all methods": {"on_each_member's_sign": {"agree": 3, "disagree": 0}, "on_each_pair's_order": {"agree": 2, "disagree": 1}}, "PBE0-D3(BJ) against ωB97M-V": {"on_each_member's_sign": {"agree": 3, "disagree": 0}, "on_each_pair's_order": {"agree": 2, "disagree": 0, "too_close_to_tell": 1}, "mean_difference": -0.12, "mean_absolute_difference_as_percent_of_the_mean_size": 13.6, "mean_absolute_difference_in_changes_between_members_as_percent_of_their_mean_size": 23.4}, "r²SCAN-D4 against ωB97M-V": {"on_each_member's_sign": {"agree": 3, "disagree": 0}, "on_each_pair's_order": {"agree": 2, "disagree": 1}, "mean_difference": -0.15, "mean_absolute_difference_as_percent_of_the_mean_size": 17.0, "mean_absolute_difference_in_changes_between_members_as_percent_of_their_mean_size": 38.3}, "B2GP-PLYP-D3(BJ) against ωB97M-V": {"on_each_member's_sign": {"agree": 3, "disagree": 0}, "on_each_pair's_order": {"agree": 2, "disagree": 0, "too_close_to_tell": 1}, "mean_difference": -0.0533, "mean_absolute_difference_as_percent_of_the_mean_size": 6.1, "mean_absolute_difference_in_changes_between_members_as_percent_of_their_mean_size": 8.5}, "CCSD(T) against ωB97M-V": {"on_each_member's_sign": {"agree": 3, "disagree": 0}, "on_each_pair's_order": {"agree": 2, "disagree": 0, "too_close_to_tell": 1}, "mean_difference": -0.05, "mean_absolute_difference_as_percent_of_the_mean_size": 5.7, "mean_absolute_difference_in_changes_between_members_as_percent_of_their_mean_size": 12.8}}}]}